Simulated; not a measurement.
{"title": "First ligand exchange, on β-Si₃N₄(0001) with 6.0 NH₂ and 6.0 NH per nm²: V(NMe₂)₄ binds at N–H and loses NMe₂ as HNMe₂", "sort": "first ligand exchange", "process": "Steps of this sort occur in a precursor's half-cycle of atomic layer deposition. These molecules and this surface are one of many combinations that were calculated for comparison, and need not be a working process.", "equation": "N–H* + V(NMe₂)₄ → N–V(NMe₂)₃* + HNMe₂", "notation": "A star marks what is bound to the surface. NMe₂ is dimethylamido.", "surface": "β-Si₃N₄(0001) with 6.0 NH₂ and 6.0 NH per nm²", "molecules": ["V(NMe₂)₄, tetrakis(dimethylamido)vanadium", "HNMe₂, dimethylamine"], "series": [{"series": "on several surfaces: V(NMe₂)₄ binds at X–H and loses NMe₂ as HNMe₂", "what_changes": "the surface", "here": "β-Si₃N₄(0001) with 6.0 NH₂ and 6.0 NH per nm²"}, {"series": "on β-Si₃N₄(0001) with 6.0 NH₂ and 6.0 NH per nm²: M(NMe₂)₄ binds at N–H and loses NMe₂ as HNMe₂", "what_changes": "the central atom M", "here": "V"}, {"series": "on β-Si₃N₄(0001) with 6.0 NH₂ and 6.0 NH per nm²: VL₄ binds at N–H and loses L as HL", "what_changes": "the ligand L", "here": "NMe₂"}], "method": {"slab": "The slab was cut from the bulk crystal, with five atomic planes. Its lowest layers are held at the bulk's places, and their cut bonds are capped with H. Its top was annealed with the learned potential PET-MAD-S 1.6, and r²SCAN+rVV10 then chose among several forms. The cell has r²SCAN+rVV10's own lattice constants. The crystal's own narrow channels run straight through the slab, to its held back. For this record DFT relaxed all but the 60 held atoms of the slab's 159 (Si₄₅N₆₉H₄₅), in a periodic cell of 13.16 by 13.16 Å at 120° (1.50 nm²) that is 30 Å high.", "dft": "Plane-wave PAW DFT in our DFT code, with a cutoff of 510 eV (around which the plane waves fade out), the Γ point alone, Gaussian smearing of 0.01 eV and a dipole correction. Each gas is one molecule in a box, at the same cutoff. Structures were converged on r²SCAN+rVV10's own forces, to 0.03 eV/Å unless a doubt says otherwise, by our optimiser, in which a learned potential only chooses the next point. Each energy is then a single point with a search for lower electronic states, magnetic ones included. The values in HSE06-D3(BJ), rev-vdW-DF2, RPBE and ωB97M-V are such single points on r²SCAN+rVV10's structures, and not those methods' own minima or saddles. RPBE has no dispersion term, so can put a state that dispersion binds, as it does a large adsorbed molecule, far too high.", "search": "Paths were searched with the potential PET-MAD (PET-MAD-S 1.6, learned from r²SCAN without spin), with D3(BJ) added. From 18 choices of reacting atoms it relaxed 218 poses with the bonds half made, tried to climb from 32 of them to saddles, and drove the bonds from 20 other starts, and found 41 paths, repeats included. The choices were of these sorts: at an NH₂ bonded to one Si, with that group's own hydrogen; at an NH bonded to two Si, with that group's own hydrogen; at an NH₂ bonded to one Si, with the proton of a neighbour, an NH bonded to two Si; at an NH bonded to two Si, with the proton of a neighbour, an NH₂ bonded to one Si; at an NH bonded to two Si, with that group's own hydrogen, from a start that also touches an NH₂ bonded to one Si; at an NH₂ bonded to one Si, with that group's own hydrogen, from a start that also touches an NH bonded to two Si; at an NH₂ bonded to one Si, with that group's own hydrogen, from a start that also touches an NH₂ bonded to one Si. A second learned potential made 192 further searches for saddles and relaxed 200 poses of the adsorbed gas. 10 of the lowest paths were then tried in DFT. The record gives one that runs downhill from the gas if there is one, and otherwise the lowest, preferring those without side reactions. Each saddle has a negative curvature in DFT, and was followed down on both sides. A lower path, or another reaction altogether, may exist. Any barrier between the gas and the path's start wasn't searched for in DFT.", "zero_point_terms": "They are harmonic, from the vibrations of 17 atoms at and around the reacting bonds, with all the others held. Each is for r²SCAN+rVV10's own states, and needn't suit a method whose value is between others. None is given for a value whose free molecule isn't wholly among those atoms."}, "known_errors": ["This sort of step missed our check against measurements. Against 4 measured apparent activation energies, of silanes with silica's OH and of water with Al–CH₃, with zero-point terms added, r²SCAN+rVV10 was off by 0.27 eV on average (31% of their mean size), and too low in 2. On the same structures the error was 0.26 eV (30%) in HSE06-D3(BJ), 0.28 eV (33%) in rev-vdW-DF2, 0.48 eV (56%) in RPBE. Of 5 differences over 0.3 eV between those cases, r²SCAN+rVV10 had the right sign in 3, and was off by 0.45 eV (55%) on average. One reference was measured in supercritical CO₂, and one is our slope through two measured rates. No barrier of a metal precursor, or on a nitride, was checked. As a rough test of energies, one molecule's ligand exchanges in r²SCAN+rVV10 released this share of a whole cycle's measured heat, which includes the film's condensation: 72% for Al₂O₃.", "In 97 random steps of this kind, searched with one potential, a second search with twice the tries found a path more than 0.1 eV lower, or one with no barrier, in 16, where barriers averaged 0.9 eV. Three slower ones hadn't ended, and neither search can find a mechanism that wasn't among its routes.", "On our structures, mostly of non-metals, VASP's single points repeated 133 of r²SCAN+rVV10's barriers to 0.008 eV on average (1% of their mean size), and 159 reaction energies to 0.012 eV (1%). A finer k-mesh moved such values by under 0.01 eV on average (under 1%), and by 0.17 eV at most.", "Energies are electronic ones, extrapolated to no smearing, with no zero-point, thermal or entropy terms and no spin–orbit coupling. They hold for this slab and coverage, and the slab's size wasn't varied for this case."], "doubts": ["Some of these results are doubtful; see the notes after them."], "reacting_bonds": {"site_and_mechanism": "at an NH₂ bonded to one Si, with that group's own hydrogen", "bonds_to_form": ["H137–N171", "V160–N134"], "bonds_to_break": ["N134–H137"], "bonds_free_to_break_or_stay": ["V160–N171"]}, "outcome": "One saddle was found on the path.", "values": [{"quantity": "barrier", "definition": "The energy of the saddle less that of the adsorbed complex. The path itself starts 0.10 eV above the latter, and no barrier between those two was calculated.", "eV": {"r²SCAN+rVV10": 1.41, "HSE06-D3(BJ)": 1.45, "rev-vdW-DF2": 1.42, "RPBE": 2.24, "ωB97M-V": 1.53}, "agreement": "The slab's 4 methods with dispersion span 0.12 eV, or 9% of r²SCAN+rVV10's value.", "zero_point_term_to_add_eV": {"r²SCAN+rVV10": -0.09}}, {"quantity": "saddle's energy from the gas", "definition": "The energy of the saddle less that of the reactants apart. It's negative where the saddle lies below the gas's level.", "eV": {"r²SCAN+rVV10": 0.76, "HSE06-D3(BJ)": 0.76, "rev-vdW-DF2": 0.91, "RPBE": 2.73, "ωB97M-V": 0.83}, "agreement": "The slab's 4 methods with dispersion agree on the sign, and span 0.15 eV, or 20% of r²SCAN+rVV10's value. RPBE, without dispersion, has the same sign as r²SCAN+rVV10."}, {"quantity": "reverse barrier", "definition": "The energy of the saddle less that of the path's end.", "eV": {"r²SCAN+rVV10": 0.2, "HSE06-D3(BJ)": 0.19, "rev-vdW-DF2": 0.12, "RPBE": -0.14, "ωB97M-V": 0.32}, "agreement": "The slab's 4 methods with dispersion span 0.20 eV, or 100% of r²SCAN+rVV10's value. RPBE, without dispersion, has the opposite sign to r²SCAN+rVV10.", "zero_point_term_to_add_eV": {"r²SCAN+rVV10": -0.14}}, {"quantity": "largest rise", "definition": "Each method's own largest rise from one state to a later one, between the reactants and the products, among the states that it calculated. In r²SCAN+rVV10 it's from the adsorbed complex to the saddle.", "eV": {"r²SCAN+rVV10": 1.41, "HSE06-D3(BJ)": 1.45, "rev-vdW-DF2": 1.42, "RPBE": 2.87, "ωB97M-V": 1.53}, "agreement": "The slab's 4 methods with dispersion span 0.12 eV, or 9% of r²SCAN+rVV10's value.", "zero_point_term_to_add_eV": {"r²SCAN+rVV10": -0.09}}, {"quantity": "adsorption energy", "definition": "The energy of the adsorbed complex less that of the reactants apart. It's negative where the gas binds, before it reacts. Only places near the reacting sites were searched.", "eV": {"r²SCAN+rVV10": -0.65, "HSE06-D3(BJ)": -0.69, "rev-vdW-DF2": -0.52, "RPBE": 0.49, "ωB97M-V": -0.7}, "agreement": "The slab's 4 methods with dispersion agree on the sign, and span 0.18 eV, or 28% of r²SCAN+rVV10's value. RPBE, without dispersion, has the opposite sign to r²SCAN+rVV10."}, {"quantity": "reaction energy", "definition": "The energy of the products apart less that of the reactants apart. It's negative where the step releases energy. The surface after was relaxed from this path's end, and may not be in its lowest form.", "eV": {"r²SCAN+rVV10": -0.11, "HSE06-D3(BJ)": -0.29, "rev-vdW-DF2": -0.01, "RPBE": 0.87, "ωB97M-V": -0.2}, "agreement": "The slab's 4 methods with dispersion agree on the sign, and span 0.28 eV, or 255% of r²SCAN+rVV10's value. RPBE, without dispersion, has the opposite sign to r²SCAN+rVV10."}, {"quantity": "reaction energy to the lowest product found", "definition": "The same equation's energy, to the lowest product of a separate search over sites and conformers, which a learned potential proposed and DFT relaxed. No path to that product was calculated. This case's series take this value. Its route or site, before it relaxed: at an NH₂ bonded to one Si, with that group's own hydrogen. In it N134 is bonded to H140, Si86 and V160; V160 is bonded to N180, N162, N189 and N134.", "eV": {"r²SCAN+rVV10": -0.22, "HSE06-D3(BJ)": -0.39, "rev-vdW-DF2": -0.12, "RPBE": 0.72, "ωB97M-V": -0.33}, "agreement": "The slab's 4 methods with dispersion agree on the sign, and span 0.27 eV, or 123% of r²SCAN+rVV10's value. RPBE, without dispersion, has the opposite sign to r²SCAN+rVV10."}, {"quantity": "reaction energy before anything leaves", "definition": "The energy of the path's end less that of the reactants apart.", "eV": {"r²SCAN+rVV10": 0.55, "HSE06-D3(BJ)": 0.57, "rev-vdW-DF2": 0.79, "RPBE": 2.87, "ωB97M-V": 0.51}, "agreement": "The slab's 4 methods with dispersion agree on the sign, and span 0.28 eV, or 51% of r²SCAN+rVV10's value. RPBE, without dispersion, has the same sign as r²SCAN+rVV10."}, {"quantity": "desorption energy of what leaves", "definition": "The energy of the products apart less that of the path's end. It includes the surface's relaxation afterwards, and no barrier to it was searched for.", "eV": {"r²SCAN+rVV10": -0.66, "HSE06-D3(BJ)": -0.87, "rev-vdW-DF2": -0.8, "RPBE": -2.0, "ωB97M-V": -0.71}, "agreement": "The slab's 4 methods with dispersion agree on the sign, and span 0.21 eV, or 32% of r²SCAN+rVV10's value. RPBE, without dispersion, has the same sign as r²SCAN+rVV10.", "zero_point_term_to_add_eV": {"r²SCAN+rVV10": -0.07}}], "rate_constants": {"about": "log₁₀ of rates in s⁻¹ over one saddle at one site, by harmonic transition-state theory. Each takes its method's energies, and r²SCAN+rVV10's quantum vibrations of the atoms that the zero-point terms cover, with those under 50 cm⁻¹ raised to that. The spread is that of the methods with dispersion. It isn't the whole error, since tunnelling, other paths, anharmonic motion and the other atoms' entropy are left out. None is given where a barrier is too low for the theory, or from a molecule that the method binds by under 3kT. They haven't been checked against measurements, and aren't rates of growth or etching.", "tables": [{"of": "From the adsorbed complex over the saddle. The molecule can desorb instead, so this doesn't rank gases by how readily they react.", "rates": [{"celsius": 100, "log10_per_second": {"r²SCAN+rVV10": -5.3, "HSE06-D3(BJ)": -6.0, "rev-vdW-DF2": -5.6, "RPBE": null, "ωB97M-V": -7.1}, "spread_in_decades": 1.8}, {"celsius": 200, "log10_per_second": {"r²SCAN+rVV10": -1.6, "HSE06-D3(BJ)": -2.1, "rev-vdW-DF2": -1.8, "RPBE": null, "ωB97M-V": -3.0}, "spread_in_decades": 1.4}, {"celsius": 300, "log10_per_second": {"r²SCAN+rVV10": 0.8, "HSE06-D3(BJ)": 0.4, "rev-vdW-DF2": 0.7, "RPBE": null, "ωB97M-V": -0.3}, "spread_in_decades": 1.1}, {"celsius": 400, "log10_per_second": {"r²SCAN+rVV10": 2.6, "HSE06-D3(BJ)": 2.2, "rev-vdW-DF2": 2.4, "RPBE": null, "ωB97M-V": 1.6}, "spread_in_decades": 1.0}]}]}, "states": {"about": "All of these are r²SCAN+rVV10's, unless a key names another method. An atom's number is its place in the cell, and a bonded neighbour is any atom within about 1.3 times the sum of the covalent radii, which at a saddle can be a mere contact. Energies count from the surface before the step, with any arriving gas far away. An imaginary wavenumber is from DFT's curvature along a direction that the optimiser's model gave, so its size is a lower limit. Stiff vibrations are the harmonic ones above 1300 cm⁻¹, of the atoms around the reacting bonds alone. Atoms' moments are Hirshfeld's. A slab's gap and edges are those of the whole thin slab at its k-points, surface states and underside included, so they aren't the material's own. Where a molecule has no bound empty level, its LUMO is a state of its box. The dipole is the whole cell's, and is positive where its positive end is on top.", "in_order": [{"state": "the surface before the step", "is": "a minimum", "lengths_Å": {"N134–H137": 1.01}, "stiff_vibrations_per_cm": [1536, 3524, 3626], "bonded_neighbours_Å": {"N134": "H140 1.01, H137 1.01, Si86 1.73", "H137": "N134 1.01"}, "bader_charges_e": {"N134": -1.57, "H137": 0.36}, "gap_eV": {"r²SCAN+rVV10": 3.73, "HSE06-D3(BJ)": 4.21}, "band_edges_from_the_vacuum_eV": {"r²SCAN+rVV10": {"highest_filled": -4.25, "lowest_empty": -0.52}, "HSE06-D3(BJ)": {"highest_filled": -4.84, "lowest_empty": -0.63}}, "dipole_e_Å": 0.76}, {"state": "the arriving gas", "is": "a molecule of VC₈H₂₄N₄", "lengths_Å": {"V160–N171": 1.87}, "bonded_neighbours_Å": {"V160": "N189 1.87, N171 1.87, N162 1.87, N180 1.87", "N171": "C170 1.45, C172 1.45, V160 1.87"}, "bader_charges_e": {"V160": 1.9, "N171": -1.17}, "moments_muB": {"molecule": 1.0, "V160": 1.04}, "homo_lumo_gap_eV": {"r²SCAN+rVV10": 2.49, "HSE06-D3(BJ)": 4.2}}, {"state": "the adsorbed complex", "is": "a minimum off the path, the lowest that was found with the gas whole, which may lie at another site", "energy_eV": -0.65, "lengths_Å": {"V160–N171": 1.87, "H165–H156": 2.28, "H174–H148": 2.29}, "bonded_neighbours_Å": {"H148": "N142 1.01", "H156": "N153 1.01", "V160": "N171 1.87, N189 1.87, N180 1.87, N162 1.87", "H165": "C161 1.10", "N171": "C170 1.45, C172 1.45, V160 1.87", "H174": "C170 1.10"}, "bader_charges_e": {"H148": 0.4, "H156": 0.38, "V160": 1.9, "H165": -0.01, "N171": -1.18, "H174": -0.01, "sum over the atoms from the gas": -0.01}, "moments_muB": {"cell": 1.0, "V160": 1.04}, "gap_eV": {"r²SCAN+rVV10": 2.47, "HSE06-D3(BJ)": 3.77}, "dipole_e_Å": 0.72}, {"state": "the path's start", "is": "a minimum", "energy_eV": -0.55, "lengths_Å": {"H137–N171": 2.93, "V160–N134": 4.13, "N134–H137": 1.01, "V160–N171": 1.87}}, {"state": "the saddle", "is": "a saddle", "energy_eV": 0.76, "lengths_Å": {"H137–N171": 1.2, "V160–N134": 2.52, "N134–H137": 1.41, "V160–N171": 2.09}, "angles_deg": {"N134–H137–N171": 154, "V160–N171–H137": 79, "H137–N134–V160": 61, "N171–V160–N134": 66}, "imaginary_wavenumber_per_cm": 808, "bonded_neighbours_Å": {"N134": "H140 1.02, Si86 1.72, V160 2.52", "H137": "N171 1.20", "V160": "N189 1.84, N162 1.88, N180 1.90, N171 2.09, N134 2.52", "N171": "H137 1.20, C170 1.46, C172 1.46, V160 2.09"}, "bader_charges_e": {"N134": -1.76, "H137": 0.48, "V160": 1.91, "N171": -1.21}, "moments_muB": {"cell": 1.0, "V160": 1.07}, "gap_eV": {"r²SCAN+rVV10": 1.78, "HSE06-D3(BJ)": 2.95}, "dipole_e_Å": 0.97}, {"state": "the path's end", "is": "a minimum", "energy_eV": 0.55, "lengths_Å": {"H137–N171": 1.02, "V160–N134": 2.08, "N134–H137": 2.21, "V160–N171": 2.47}, "bonded_neighbours_Å": {"N134": "H140 1.02, Si86 1.73, V160 2.08", "H137": "N171 1.02", "V160": "N189 1.84, N162 1.89, N180 1.95, N134 2.08, N171 2.47", "N171": "H137 1.02, C170 1.47, C172 1.47, V160 2.47"}, "bader_charges_e": {"N134": -1.77, "H137": 0.4, "V160": 1.91, "N171": -1.1}, "moments_muB": {"cell": 1.0, "V160": 1.09}, "gap_eV": {"r²SCAN+rVV10": 1.71, "HSE06-D3(BJ)": 3.11}, "dipole_e_Å": 0.72}, {"state": "the surface after the step", "is": "a minimum", "lengths_Å": {"V160–N134": 1.91}, "stiff_vibrations_per_cm": [3372], "bonded_neighbours_Å": {"N134": "H140 1.02, Si86 1.72, V160 1.91", "V160": "N189 1.84, N180 1.87, N162 1.89, N134 1.91"}, "bader_charges_e": {"N134": -1.75, "V160": 1.92}, "moments_muB": {"cell": 1.0, "V160": 1.03}, "gap_eV": {"r²SCAN+rVV10": 1.92, "HSE06-D3(BJ)": 3.47}, "band_edges_from_the_vacuum_eV": {"r²SCAN+rVV10": {"highest_filled": -3.76, "lowest_empty": -1.85}, "HSE06-D3(BJ)": {"highest_filled": -4.87, "lowest_empty": -1.4}}, "dipole_e_Å": 0.74}, {"state": "the leaving gas", "is": "a molecule of C₂H₇N", "lengths_Å": {"H137–N171": 1.01}, "bonded_neighbours_Å": {"H137": "N171 1.01", "N171": "H137 1.01, C172 1.45, C170 1.45"}, "bader_charges_e": {"H137": 0.34, "N171": -1.03}, "homo_lumo_gap_eV": {"r²SCAN+rVV10": 5.15, "HSE06-D3(BJ)": 5.6}}]}, "structures": {"about": "Positions in Å of the reacting groups and the atoms that hold them, with the vacuum along +z. The slab is periodic in its plane, so two bonded atoms may be printed a cell apart. The minima and saddles are r²SCAN+rVV10's.", "the path's start": "Si86 1.53 9.80 13.02; N134 2.10 8.95 14.40; H137 2.12 9.46 15.27; H140 1.79 8.00 14.54; V160 2.64 9.24 18.49; C161 3.10 12.12 18.57; N162 3.64 10.81 18.28; C163 5.09 10.83 18.28; H164 3.35 12.84 17.78; H165 3.49 12.52 19.52; H166 2.01 12.08 18.65; H167 5.49 9.82 18.18; H168 5.49 11.26 19.21; H169 5.48 11.43 17.44; C170 -0.19 8.68 18.26; N171 0.89 9.59 17.93; C172 0.48 10.55 16.93; H173 0.13 7.97 19.03; H174 -0.52 8.10 17.38; H175 -1.07 9.22 18.64; H176 0.06 10.08 16.04; H177 -0.29 11.23 17.33; H178 1.33 11.16 16.62; C179 3.59 8.01 20.96; N180 2.53 8.72 20.28; C181 1.61 9.33 21.22; H182 3.19 7.22 21.61; H183 4.26 7.54 20.24; H184 4.19 8.67 21.60; H185 0.82 9.87 20.69; H186 2.12 10.04 21.89; H187 1.14 8.57 21.86; C188 3.11 6.48 17.78; N189 3.51 7.86 17.57; C190 4.43 7.99 16.47; H191 2.45 6.40 18.65; H192 3.99 5.85 17.97; H193 2.59 6.07 16.90; H194 5.40 7.53 16.72; H195 4.61 9.04 16.23; H196 4.07 7.50 15.56", "the saddle": "Si86 1.52 9.80 13.12; N134 1.92 9.05 14.62; H137 0.80 9.09 15.48; H140 1.95 8.04 14.49; V160 2.28 9.41 17.08; C161 2.55 12.11 17.58; N162 3.29 11.00 17.02; C163 4.70 11.08 17.33; H164 2.81 13.05 17.07; H165 2.75 12.25 18.65; H166 1.47 11.97 17.45; H167 5.24 10.23 16.90; H168 4.88 11.08 18.42; H169 5.15 12.00 16.94; C170 -0.23 7.88 17.03; N171 0.28 9.16 16.56; C172 -0.65 10.29 16.69; H173 0.45 7.09 16.68; H174 -1.22 7.67 16.62; H175 -0.28 7.82 18.12; H176 -1.68 9.97 16.52; H177 -0.61 10.77 17.67; H178 -0.42 11.04 15.92; C179 3.14 9.12 19.84; N180 2.00 9.32 18.96; C181 0.84 9.65 19.75; H182 2.94 8.31 20.56; H183 4.03 8.87 19.28; H184 3.34 10.02 20.44; H185 -0.06 9.72 19.14; H186 0.96 10.60 20.28; H187 0.66 8.88 20.51; C188 3.17 6.68 17.82; N189 3.30 7.88 17.03; C190 4.37 7.80 16.06; H191 2.39 6.80 18.57; H192 4.11 6.44 18.33; H193 2.92 5.83 17.18; H194 5.33 7.65 16.57; H195 4.42 8.72 15.49; H196 4.23 6.96 15.36", "the path's end": "Si86 1.52 9.81 13.15; N134 1.90 9.06 14.66; H137 -0.04 9.67 15.51; H140 1.84 8.05 14.52; V160 2.25 9.40 16.68; C161 2.59 12.00 17.11; N162 3.43 10.86 16.78; C163 4.67 10.89 17.53; H164 2.90 12.91 16.59; H165 2.57 12.19 18.19; H166 1.55 11.79 16.80; H167 5.26 10.01 17.33; H168 4.47 10.93 18.62; H169 5.26 11.78 17.27; C170 -0.56 8.32 16.95; N171 -0.20 9.67 16.51; C172 -1.23 10.66 16.86; H173 0.02 7.59 16.38; H174 -1.62 8.10 16.80; H175 -0.33 8.21 18.01; H176 -2.13 10.52 16.25; H177 -1.50 10.55 17.91; H178 -0.86 11.67 16.68; C179 2.61 8.59 19.57; N180 1.85 9.34 18.59; C181 0.90 10.17 19.29; H182 1.99 7.85 20.10; H183 3.45 8.07 19.11; H184 3.02 9.26 20.35; H185 0.43 10.90 18.64; H186 1.39 10.72 20.11; H187 0.10 9.58 19.77; C188 2.80 6.59 17.15; N189 3.30 7.89 16.74; C190 4.47 7.81 15.92; H191 1.94 6.70 17.81; H192 3.57 6.02 17.68; H193 2.50 6.00 16.27; H194 5.30 7.31 16.45; H195 4.79 8.81 15.66; H196 4.30 7.25 15.00"}, "notes_on_the_results": {"doubts": ["The products apart lie below the path's end, so the surface or the molecule has rearranged, and the desorption energy is no plain binding energy."]}, "run_times": ["search for the step's paths with the learned potential PET-MAD and D3(BJ) (196 atoms): 7,725 s on 16 vCPUs (Intel Xeon).", "first guesses at the step's saddles with the learned potential PET-MAD and D3(BJ) (196 atoms): 1,105 s on 16 vCPUs (AMD EPYC).", "searches for saddles and their ends with a learned potential, and not DFT, 3 runs (196 atoms): 53 to 451 s each on one shared H100.", "turning groups about their bonds, with no energies: 5 s on 4 vCPUs (AMD EPYC).", "relaxations with a learned potential, and not DFT, 2 runs (186 to 196 atoms): 37 to 56 s each on one shared H100.", "checks of the proposed structures with the learned potential PET-MAD and D3(BJ), 2 runs (196 atoms): 77 to 410 s each on 8 vCPUs (AMD EPYC, Intel Xeon).", "r²SCAN+rVV10 relaxation in our DFT code, with the learned potential PET-MAD choosing the steps, 10 runs (159 to 196 atoms): 35 to 697 s each on 16 vCPUs (AMD EPYC, Intel Xeon).", "r²SCAN+rVV10 single point in our DFT code, with a search for lower electronic states, 13 runs (159 to 196 atoms): 53 to 590 s each on 16 vCPUs (AMD EPYC, AMD EPYC 9755, Intel Xeon).", "r²SCAN+rVV10 relaxation of a molecule in our DFT code, with the learned potential PET-MAD choosing the steps (37 atoms): 242 s on 16 vCPUs (Intel Xeon).", "r²SCAN+rVV10 single point of a molecule in our DFT code, with a search for lower electronic states (37 atoms): 52 s on 16 vCPUs (AMD EPYC).", "r²SCAN+rVV10 search for saddles and their ends in our DFT code, with the learned potential PET-MAD choosing the steps (196 atoms): 5,447 s on 16 vCPUs (Intel Xeon).", "search for the lowest product with the learned potential PET-MAD and D3(BJ) (196 atoms): 1,198 s on 16 vCPUs (AMD EPYC).", "r²SCAN+rVV10 relaxation of a molecule in our DFT code, with the learned potential PET-MAD choosing the steps, 2 runs (10 atoms): 21 to 26 s each on 8 vCPUs (AMD EPYC).", "r²SCAN+rVV10 single point of a molecule in our DFT code, with a search for lower electronic states, 2 runs (10 atoms): 21 to 30 s each on 8 vCPUs (AMD EPYC, AMD EPYC 9755).", "rev-vdW-DF2 single point in our DFT code, with a search for lower electronic states, 2 runs (159 to 186 atoms): 37 to 77 s each on 16 vCPUs (AMD EPYC).", "RPBE single point in our DFT code, with a search for lower electronic states, 2 runs (159 to 186 atoms): 23 to 93 s each on 16 vCPUs (AMD EPYC, Intel Xeon 6975P-C).", "HSE06-D3(BJ) single point in our DFT code, with a search for lower electronic states (186 atoms): 18 s on one H100.", "ωB97M-V single point in our DFT code, with a search for lower electronic states (186 atoms): 41 s on one H100.", "rev-vdW-DF2 single point of a molecule in our DFT code, with a search for lower electronic states (37 atoms): 85 s on 16 vCPUs (Intel Xeon).", "RPBE single point of a molecule in our DFT code, with a search for lower electronic states (37 atoms): 56 s on 16 vCPUs (Intel Xeon).", "HSE06-D3(BJ) single point of a molecule in our DFT code, with a search for lower electronic states (37 atoms): 13 s on one H100.", "ωB97M-V single point of a molecule in our DFT code, with a search for lower electronic states (37 atoms): 23 s on one H100.", "rev-vdW-DF2 single point of a molecule in our DFT code, with a search for lower electronic states (10 atoms): 15 s on 8 vCPUs (AMD EPYC 9755).", "RPBE single point of a molecule in our DFT code, with a search for lower electronic states (10 atoms): 8 s on 8 vCPUs (AMD EPYC 9755).", "HSE06-D3(BJ) single point of a molecule in our DFT code, with a search for lower electronic states (10 atoms): 25 s on 8 vCPUs (AMD EPYC 9755).", "ωB97M-V single point of a molecule in our DFT code, with a search for lower electronic states (10 atoms): 70 s on 8 vCPUs (AMD EPYC 9755).", "HSE06-D3(BJ) single point in our DFT code, with a search for lower electronic states (159 atoms): 14 s on one H200.", "ωB97M-V single point in our DFT code, with a search for lower electronic states (159 atoms): 23 s on one H200.", "rev-vdW-DF2 single points on 4 structures in our DFT code, with a search for lower electronic states (196 atoms): 419 s on 16 vCPUs (AMD EPYC).", "RPBE single points on 4 structures in our DFT code, with a search for lower electronic states (196 atoms): 199 s on 16 vCPUs (AMD EPYC).", "HSE06-D3(BJ) single points on 4 structures in our DFT code, with a search for lower electronic states (196 atoms): 77 s on one H100.", "ωB97M-V single points on 4 structures in our DFT code, with a search for lower electronic states (196 atoms): 155 s on one H100.", "r²SCAN+rVV10 force constants by finite differences in our DFT code, 6 runs (37 to 196 atoms): 209 to 4,304 s each on 16 vCPUs (AMD EPYC, Intel Xeon, Intel Xeon Platinum 8488C).", "r²SCAN+rVV10 force constants by finite differences in our DFT code (10 atoms): 219 s on 8 vCPUs (AMD EPYC 9755)."]}